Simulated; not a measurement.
{"formula": "La3Cu3Zn", "space_group": "Cmcm", "property": "orbital make-up of the electronic states", "method": {"name": "r²SCAN, with Löwdin's projections of the states", "program": "our DFT code", "known_error": "In our tests on 61 crystals, our DFT code and VASP agreed within 0.05 eV on a centre and 1 point on a share nine times in ten, but another choice of orbitals often changes a share by 10 to 60% of itself, and typically moves a centre by 0.1 eV, or by 0.3 for an early metal's d and 0.7 for a metal's p."}, "notes": ["Our DFT code projects the states on free atoms' orbitals, made orthogonal by Löwdin's method, and our own script averages over energy, so counts and shares are approximate.", "A shell's centre is the mean energy of the middle 80% of its filled states, over all its element's atoms, and its marks are the means around their 10% and 90% points. Its count includes its share of the bonds, so a formally empty shell has one too.", "In our tests against measurement (in arXiv:1505.05245 and arXiv:2007.11150), r²SCAN put the d states of Zn and Cd 1.6 to 3.2 eV too high.", "Energies are from the Fermi level, and states are counted down to −12 eV, or −17 for La 5d and Zn 3d. A shell may have gaps between its marks, so its centre is a mean and needn't be a level. Weight in a distant band can pull a mark far out, and the centre too.", "Densities of states are of both spins, and are converged to about 5%, except beside narrow peaks and in dips. Those at the Fermi level are averaged over about 0.1 eV, so beside a steep edge they take in its tail.", "The rest of the states lies in shells that aren't named, such as most elements' outer s, or in no orbital, as between the atoms. Most metals' empty p shells aren't projected on, so their neighbours' counts and shares take in part of that weight.", "The d shell of La is wide enough to take in part of the neighbours' states, so its weight in the filled states and at the Fermi level can be too high.", "The f shell of La is empty in the free atom, so its count is mixed in from other states, and its weight in the filled states and at the Fermi level depends much on the projection."], "structure": {"cell": {"a": 4.396, "b": 10.518, "c": 13.695}, "sites": [["La", "4c", 0, -0.0069, 0.25], ["La", "8f", 0, 0.2782, 0.1024], ["Cu", "4c", 0, 0.6888, 0.25], ["Cu", "8f", 0, 0.4353, 0.5852], ["Zn", "4a", 0, 0, 0]], "relaxed_in": "r²SCAN", "starting_structure": "a calculated one from the Alexandria database"}, "values": {"filled_shells": {"La 5d": {"electrons_per_atom": 2.5, "centre_eV": -1.76, "lower_mark_eV": -4.4, "upper_mark_eV": -0.2}, "La 4f": {"electrons_per_atom": 0.2, "centre_eV": -1.51, "lower_mark_eV": -3.8, "upper_mark_eV": -0.1}, "Cu 3d": {"electrons_per_atom": 9.7, "centre_eV": -3.29, "lower_mark_eV": -3.8, "upper_mark_eV": -2.7}, "Zn 3d": {"electrons_per_atom": 9.9, "centre_eV": -7.2, "lower_mark_eV": -7.3, "upper_mark_eV": -7.1}}, "states_at_the_fermi_level_per_eV_per_atom": 0.91, "mean_states_per_eV_per_atom_in_ranges_from_the_fermi_level": {"−1.5 to 0 eV": 0.65, "−0.3 to 0 eV": 0.71, "0 to 0.3 eV": 0.98, "0 to 1.5 eV": 1.02}, "shares_at_the_fermi_level_percent": {"La 5d": 67, "La 4f": 7, "Cu 3d": 4, "the rest": 22}, "states_at_the_fermi_level_per_eV_per_atom_of_its_element": {"La 5d": 1.42, "La 4f": 0.15, "Cu 3d": 0.094, "Zn 3d": 0.013}}, "ground_state": {"method": "r²SCAN", "program": "our DFT code", "energy_above_hull_meV_per_atom": 28, "magnetic_order": "none"}, "notes_on_the_results": {"notes": ["Within 1.5 eV of the Fermi level the density of states, per eV and atom and averaged over about 0.1 eV, is highest (1.18) at +0.70 eV. Within 1.5 eV of the Fermi level it is lowest (0.44) at −1.30 eV."]}, "run_times": {"this_property": ["Our DFT code, r²SCAN single point with density of states (14 atoms, 243 k-points, 1,280-point k-mesh for the density of states): 64 s on 16 vCPUs (AMD EPYC)."]}}